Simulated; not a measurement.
{"formula": "La4Ag2GaAl", "space_group": "R-3m", "property": "relaxed structure and formation energy", "method": {"name": "r²SCAN", "program": "dft", "known_error": "On alloys and other crystals with few anions or none in our tests, it missed measured formation enthalpies by 0.05 eV per atom and volumes by 1.5% on average. Its competing phases and elements may have used any of our builds. Put on one zero, their energies agreed within 0.13 meV per atom in nine of ten, but about one magnetic run in fifty ended in another state."}, "notes": ["A learned potential took the relaxation's first steps, and DFT finished it. No distortion of lower symmetry was looked for, except any that an order of spins or orbitals brings, so the crystal may be unstable against one.", "The hull is built from a list of measured and predicted phases of these elements, in the same method. Most of those were relaxed by a learned potential and then loosely by DFT, which in a few left the potential's cell as it was.", "In our tests the cohesive energies of 22 transition metals missed by 0.4 eV per atom on average, and a compound carries its elements' errors in proportion.", "The states at the Fermi level are averaged over about 0.1 eV.", "A label such as La1 counts that element's sites, in the structure's order.", "The formation energy is relative to double hcp La, fcc Ag, α-Ga and fcc Al.", "Our list of phases has no other structure of this formula, so none was compared."], "caution": "Some of these results are doubtful; see the notes after them.", "values": {"formation_energy_eV_per_atom": -0.385, "energy_above_hull_meV_per_atom": 39, "cohesive_energy_eV_per_atom": 3.87, "band_gap_eV": 0.0, "states_at_fermi_level_per_eV_per_atom": 0.89, "unenhanced_sommerfeld_coefficient_mJ_per_K2_per_mol_of_atoms": 2.09, "density_g_per_cm3": 6.46, "volume_Å3_per_atom": 27.91, "magnetic_order": "ferromagnetic", "kind_of_order_is_decided_in_this_method": false, "net_moment_μB_per_formula_unit": 0.54, "dimensions_of_bonding": 3, "is_polar": false, "nearest_neighbours_Å": {"La–Ag": 3.22, "La–Ga": 3.23, "La–Al": 3.34}, "neighbours": {"La1": "4 Ag (1 at 3.22 and 3 at 3.24 Å), 1 Ga at 3.23 Å, 3 Al at 3.34 Å and 6 La (3 at 3.82 and 3 at 3.91 Å)", "La2": "3 Ga at 3.29 Å, 1 Al at 3.38 Å, 4 Ag (3 at 3.39 and 1 at 3.41 Å) and 6 La (3 at 3.75 and 3 at 3.82 Å)", "Ag": "8 La at 3.22 to 3.41 Å", "Ga": "8 La (2 at 3.23 and 6 at 3.29 Å) [cube]", "Al": "8 La (6 at 3.34 and 2 at 3.38 Å)"}, "shortest_distances_of_other_pairs_Å": {"Ag–Al": 3.73, "Ag–Ga": 3.92}, "lowest_mixture_of_other_formulas": [{"formula": "La5Ga3", "space_group": "P4/ncc", "share_of_atoms": 0.333, "formation_energy_eV_per_atom": -0.557, "structure_is_from": "the Materials Project"}, {"formula": "LaAg", "space_group": "Pnma", "share_of_atoms": 0.333, "formation_energy_eV_per_atom": -0.268, "structure_is_by_analogy": true}, {"formula": "LaAgAl", "space_group": "Imm2", "share_of_atoms": 0.25, "formation_energy_eV_per_atom": -0.439, "structure_is_by_analogy": true}, {"formula": "LaAl", "space_group": "Cmcm", "share_of_atoms": 0.083, "formation_energy_eV_per_atom": -0.466, "structure_is_from": "the Materials Project"}], "energy_above_that_mixture_meV_per_atom": 39}, "structure": {"cell": {"a": 5.404, "c": 26.48}, "sites": [["La", "6c", 0, 0, 0.1221], ["La", "6c", 0, 0, 0.3725], ["Ag", "6c", 0, 0, 0.2438], ["Ga", "3a", 0, 0, 0], ["Al", "3b", 0, 0, 0.5]], "relaxed_in": "r²SCAN", "before_relaxation": {"source": "a calculated one from the Alexandria database", "space_group": "R-3m", "cell": {"a": 5.403, "c": 26.499}, "sites": [["La", "6c", 0, 0, 0.1228], ["La", "6c", 0, 0, 0.3731], ["Ag", "6c", 0, 0, 0.2452], ["Ga", "3a", 0, 0, 0], ["Al", "3b", 0, 0, 0.5]]}}, "notes_on_the_results": {"notes": ["The magnetic order is undecided, since the lowest states are too close to rank with confidence. DFT often gives a metal weak moments that the real one lacks, so this one's may not be real."]}, "run_times": {"relaxation_and_ground_state": ["The learned potential PET-MAD, first guess at the structure, which DFT may not use (8 atoms): 13 s on 4 vCPUs (AMD EPYC).", "r²SCAN single point, 8 runs (8 atoms): from 10 s (196 k-points, light settings) to 2.6 min (196 k-points, spin-polarised, light settings) on 4 vCPUs (AMD EPYC), summing to 5.8 min.", "r²SCAN single point, 3 runs (spin-polarised): from 14 s to 36 s (both of those: 16 atoms, 98 k-points, light settings) on 16 vCPUs (AMD EPYC), summing to 66 s.", "r²SCAN relaxation (8 atoms, 196 k-points, spin-polarised, 4 steps): 18 s on 16 vCPUs (AMD EPYC).", "r²SCAN single point with band energies (8 atoms, 500 k-points, bands at 98 k-points, spin-polarised): 19 s on 16 vCPUs (AMD EPYC).", "Together these used 51 vCPU-minutes."]}}